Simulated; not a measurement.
{"formula": "CsH2PO4", "space_group": "P2_1/m", "property": "sound speeds, the Debye temperature, and rough estimates of the thermal conductivity", "method": {"name": "Christoffel's equation for sound, starting from the crystal as relaxed in rVV10", "program": "VASP 6.6.1", "run_in": "rVV10", "by_quantity": ["Debye temperature, longitudinal speed of sound, transverse speed of sound: rVV10, from the elastic constants"], "in_general": "The elastic constants, from strained cells in the ground state's own method, give the speeds and the Debye temperature. Cahill's model gives the conductivity of a glass, and Slack's formula a rough one for the crystal, with no scattering calculated and the anharmonicity guessed from Poisson's ratio. In our test on 51 measured crystals, with r²SCAN's elastic constants, Slack's was typically off by a factor of 2.6, either way. The ground state's own program gives the stresses. Our own scripts fit the elastic constants to them, and apply the published formulas.", "caveats": ["In the real crystal, the H of each of the shortest hydrogen bonds lies in one of two places at random. Here it lies midway between them."]}, "caution": "Some of these results are doubtful; see the notes after them.", "values": {"longitudinal_sound_speed_of_a_polycrystal_in_km/s": 3.56, "shear_sound_speed_of_a_polycrystal_in_km/s": 1.87, "Debye_mean_of_the_sound_speeds_in_km/s": 2.0, "highest_sound_speed_in_any_direction_in_km/s": 5.14, "lowest_sound_speed_in_any_direction_in_km/s": 1.27, "acoustic_impedance_of_a_polycrystal_in_MRayl": 11.9, "Debye_temperature_from_the_elastic_constants_in_K": 246, "least_lattice_thermal_conductivity_at_300_K_by_Cahill's_model_in_W/(m_K)": 0.65, "lattice_thermal_conductivity_at_300_K_by_Slack's_formula_in_W/(m_K)": 0.5}, "structure": {"cell": {"a": 4.948, "b": 6.247, "c": 7.8, "beta": 108.11}, "sites": [["Cs", "2e", 0.4787, 0.25, 0.7392], ["H", "2a", 0, 0, 0], ["H", "2e", 0.6818, 0.25, 0.3622], ["P", "2e", 0.0302, 0.25, 0.2392], ["O", "2e", 0.351, 0.25, 0.3244], ["O", "2e", 0.8967, 0.25, 0.402], ["O", "4f", 0.086, 0.5445, 0.875]], "relaxed_in": "rVV10", "starting_structure": "a calculated one from the Materials Project"}, "notes_on_the_results": {"notes": ["Sound, from the elastic constants by VASP's rVV10: in a polycrystal 3.56 km/s lengthwise and 1.87 in shear, from a bulk modulus of 26.7 GPa, a shear modulus of 11.7 GPa and a density of 3.33 g/cm³. Its acoustic impedance is 11.9 MRayl.", "The three waves' speeds in km/s are 5.13, 1.82 and 1.34 along a; 3.44, 1.99 and 1.53 along b; 3.30, 1.86 and 1.82 along c. Over all directions they range from 1.27 to 5.14.", "Debye temperature: 246 K, from a mean speed of 2.00 km/s, which is over the single crystal's directions and weights the slowest waves most.", "Cahill's model gives 0.65 W/(m K) at 300 K for the conductivity that its lattice would have as a glass, which is roughly the least that it could have.", "Slack's formula gives 0.5 W/(m K) at 300 K, for 16 atoms in the primitive cell and a Grüneisen parameter of 1.83, which is only guessed from Poisson's ratio, 0.31. No scattering of phonons was calculated. That is under the value for a glass, so one of the two estimates has failed here."]}, "run_times": {"this_calculation": ["The learned potential PET-OMat, finite-difference Hessian to precondition DFT's relaxation, 9 runs (16 atoms): 10 to 14 s each on 4 vCPUs, summing to 1.8 min.", "VASP, rVV10 relaxation in a fixed cell for the elastic constants, 9 runs (16 atoms, 72 k-points): from 97 s (3 steps) to 6.5 min (5 steps) on 32 vCPUs, summing to 30 min.", "Together these used 16 vCPU-hours."]}}